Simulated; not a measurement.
{"formula": "Tl2UTe2O8", "space_group": "P-1", "property": "electric field gradients and quadrupole couplings", "method": {"name": "r²SCAN", "program": "dft", "known_error": "In our tests on 74 crystals, 83 quadrupole couplings of various elements lay typically 10% from the measured ones, and within 25% four times in five, though small ones can be far off."}, "notes": ["The gradients are for atoms at rest. Vzz is the tensor's principal value of largest size. A coupling is the size of eQVzz/h, for the isotope's tabulated quadrupole moment Q (Stone, IAEA, INDC(NDS)-0833, 2021). A site's number counts its element's sites in the structure's order. The gradients are calculated with harder PAW data than usual, which can change the gradients at elements other than U by about a tenth.", "Spin–orbit coupling is left out, which can move the gradients at and beside Tl, U and Te. In our tests it moved some heavy elements' by next to nothing, and Bi's in Bi₂Se₃ by over half.", "The remaining notes are on the crystal's structure and ground state.", "Where empty 5f levels set the gap, that in r²SCAN can be far narrower than a hybrid functional's, and we haven't tested it against measurement.", "With spin–orbit coupling a gap in r²SCAN is usually too narrow, so it needn't be nearer the real one than the gap without."], "caution": "Some of these results are doubtful; see the notes after them.", "structure": {"cell": {"a": 7.519, "b": 8.006, "c": 9.091, "alpha": 92.62, "beta": 108.17, "gamma": 108.26}, "sites": [["Tl", "2i", 0.0343, 0.413, 0.182], ["Tl", "2i", 0.2891, 0.4329, 0.5954], ["U", "2i", 0.1138, 0.9383, 0.2136], ["Te", "2i", 0.3344, 0.9063, 0.6327], ["Te", "2i", 0.3934, 0.287, 0.9832], ["O", "2i", 0.0113, 0.0821, 0.2983], ["O", "2i", 0.1643, 0.7885, 0.4316], ["O", "2i", 0.1718, 0.1404, 0.0461], ["O", "2i", 0.1811, 0.2997, 0.8098], ["O", "2i", 0.2184, 0.8016, 0.1247], ["O", "2i", 0.284, 0.7128, 0.7385], ["O", "2i", 0.4223, 0.1094, 0.377], ["O", "2i", 0.4279, 0.493, 0.1145]], "relaxed_in": "r²SCAN", "starting_structure": "a measured one from the Crystallography Open Database"}, "values": {"sites": {"Tl1": {"Vzz_1e21_V_per_m2": -13.4, "asymmetry": 0.32}, "Tl2": {"Vzz_1e21_V_per_m2": -21.8, "asymmetry": 0.83}, "U": {"Vzz_1e21_V_per_m2": 83.8, "asymmetry": 0.24, "Vzz_axis": "towards a neighbouring O"}, "Te1": {"Vzz_1e21_V_per_m2": -47.0, "asymmetry": 0.21}, "Te2": {"Vzz_1e21_V_per_m2": -52.2, "asymmetry": 0.39}, "O1": {"Vzz_1e21_V_per_m2": 1.5, "asymmetry": 0.11, "isotope": "17O", "quadrupole_coupling_size_MHz": 0.926, "highest_NQR_line_MHz": 0.277}, "O2": {"Vzz_1e21_V_per_m2": 10.6, "asymmetry": 0.21, "isotope": "17O", "quadrupole_coupling_size_MHz": 6.54, "highest_NQR_line_MHz": 1.94}, "O3": {"Vzz_1e21_V_per_m2": 7.73, "asymmetry": 0.47, "isotope": "17O", "quadrupole_coupling_size_MHz": 4.78, "highest_NQR_line_MHz": 1.38}, "O4": {"Vzz_1e21_V_per_m2": 9.24, "asymmetry": 0.18, "isotope": "17O", "quadrupole_coupling_size_MHz": 5.72, "highest_NQR_line_MHz": 1.71}, "O5": {"Vzz_1e21_V_per_m2": -1.11, "asymmetry": 0.84, "isotope": "17O", "quadrupole_coupling_size_MHz": 0.686, "highest_NQR_line_MHz": 0.186}, "O6": {"Vzz_1e21_V_per_m2": 10.4, "asymmetry": 0.09, "isotope": "17O", "quadrupole_coupling_size_MHz": 6.47, "highest_NQR_line_MHz": 1.94}, "O7": {"Vzz_1e21_V_per_m2": 9.13, "asymmetry": 0.17, "isotope": "17O", "quadrupole_coupling_size_MHz": 5.65, "highest_NQR_line_MHz": 1.69}, "O8": {"Vzz_1e21_V_per_m2": 10.7, "asymmetry": 0.48, "isotope": "17O", "quadrupole_coupling_size_MHz": 6.64, "highest_NQR_line_MHz": 1.91}}}, "ground_state": {"method": "r²SCAN", "program": "dft", "energy_above_hull_meV_per_atom": 0, "magnetic_order": "none"}, "notes_on_the_results": {"notes": ["Where the asymmetry is near 1, Vzz's sign and axis say little."]}, "run_times": {"this_property": ["r²SCAN single point with electric field gradients (26 atoms, 80 k-points, 800 eV cutoff): 57 s on 16 vCPUs (AMD EPYC)."]}}